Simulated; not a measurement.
{"formula": "La3RuC4", "space_group": "C2/m", "property": "orbital make-up of the electronic states", "method": {"name": "r²SCAN, with Löwdin's projections of the states", "program": "our DFT code", "known_error": "In our tests on 61 crystals, our DFT code and VASP agreed within 0.05 eV on a centre and 1 point on a share nine times in ten, but another choice of orbitals often changes a share by 10 to 60% of itself, and typically moves a centre by 0.1 eV, or by 0.3 for an early metal's d and 0.7 for a metal's p."}, "notes": ["Our DFT code projects the states on free atoms' orbitals, made orthogonal by Löwdin's method, and our own script averages over energy, so counts and shares are approximate.", "A shell's centre is the mean energy of the middle 80% of its filled states, over all its element's atoms, and its marks are the means around their 10% and 90% points. Its count includes its share of the bonds, so a formally empty shell has one too.", "Energies are from the Fermi level, and states are counted down to −12 eV, or −17 for La 5d and C 2p. A shell may have gaps between its marks, so its centre is a mean and needn't be a level. Weight in a distant band can pull a mark far out, and the centre too.", "Densities of states are of both spins, and are converged to about 5%, except beside narrow peaks and in dips. Those at the Fermi level are averaged over about 0.1 eV, so beside a steep edge they take in its tail.", "The rest of the states lies in shells that aren't named, such as most elements' outer s, or in no orbital, as between the atoms. Most metals' empty p shells aren't projected on, so their neighbours' counts and shares take in part of that weight.", "The d shell of La is wide enough to take in part of the neighbours' states, so its weight in the filled states and at the Fermi level can be too high.", "The f shell of La is empty in the free atom, so its count is mixed in from other states, and its weight in the filled states and at the Fermi level depends much on the projection."], "values": {"filled_shells": {"La 5d": {"electrons_per_atom": 1.9, "centre_eV": -2.63, "lower_mark_eV": -7.2, "upper_mark_eV": -0.3}, "La 4f": {"electrons_per_atom": 0.2, "centre_eV": -2.03, "lower_mark_eV": -5.3, "upper_mark_eV": -0.2}, "Ru 4d": {"electrons_per_atom": 7.2, "centre_eV": -2.17, "lower_mark_eV": -5.4, "upper_mark_eV": -0.8}, "C 2p": {"electrons_per_atom": 3.0, "centre_eV": -4.68, "lower_mark_eV": -9.8, "upper_mark_eV": -1.9}}, "states_at_the_fermi_level_per_eV_per_atom": 0.43, "mean_states_per_eV_per_atom_in_ranges_from_the_fermi_level": {"−1.5 to 0 eV": 0.41, "−0.3 to 0 eV": 0.5, "0 to 0.3 eV": 0.35, "0 to 1.5 eV": 0.48}, "shares_at_the_fermi_level_percent": {"La 5d": 49, "C 2p": 24, "Ru 4d": 12, "La 4f": 8, "the rest": 8}, "states_at_the_fermi_level_per_eV_per_atom_of_its_element": {"La 5d": 0.57, "La 4f": 0.092, "Ru 4d": 0.41, "C 2p": 0.2}}, "structure": {"cell": {"a": 17.277, "b": 3.853, "c": 4.298, "beta": 96.73}, "sites": [["La", "2a", 0, 0, 0], ["La", "4i", 0.1758, 0, 0.7207], ["Ru", "2d", 0, 0.5, 0.5], ["C", "4i", 0.3263, 0, 0.7655], ["C", "4i", 0.3966, 0, 0.6729]], "relaxed_in": "r²SCAN", "starting_structure": "a calculated one from the Open Quantum Materials Database"}, "ground_state": {"method": "r²SCAN", "program": "our DFT code", "energy_above_hull_meV_per_atom": 34, "magnetic_order": "none"}, "notes_on_the_results": {"notes": ["Within 1.5 eV of the Fermi level the density of states, per eV and atom and averaged over about 0.1 eV, is highest (0.74) at +1.45 eV. Within 1.5 eV of the Fermi level it is lowest (0.17) at +0.40 eV."]}, "run_times": {"this_property": ["Our DFT code, r²SCAN single point with density of states (8 atoms, 800 k-points, 4,860-point k-mesh for the density of states): 48 s on 16 vCPUs (AMD EPYC)."]}}